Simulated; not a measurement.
{"property": "adsorption energy", "adsorbate": "SiMe3(OMe)", "adsorbate_name": "methoxytrimethylsilane", "adsorbate_formula": "C4H12OSi", "surface": "bare anatase TiO₂(101)", "series": ["Adsorption of trimethylsilyl compounds, Me3SiX, on bare anatase TiO₂(101), changing the group X", "Adsorption of SiMe3(OMe) on bare oxides, changing the oxide"], "definition": "The energy of the slab with one adsorbate, less those of the relaxed clean slab and the free adsorbate, so that a negative one means binding. It has no zero-point, thermal or spin–orbit term.", "method": "Plane-wave PAW DFT, with a dipole correction and Gaussian smearing of 0.01 eV, extrapolated to none. r²SCAN+rVV10 relaxed the slabs at a cutoff of 570 eV with the Γ point. rev-vdW-DF2, RPBE-D3, HSE06-D3 and ωB97M-V are self-consistent single points on those structures, at 510 eV (570 for ωB97M-V). D3 is the dftd3 library's, with zero damping for RPBE and Becke–Johnson damping for HSE06. The free adsorbate is in a box, at Γ, relaxed from a conformer that the learned potential OrbMol chose. The DFT code's cutoffs are the middle of a smooth edge, and its single points have its search for lower electronic states. The slab's runs have no spin, and that with the adsorbate was tested for a magnetic state.", "slab": "The slab was cut from the bulk crystal, with 4 corrugated layers, of which the lowest is held. Its back is bare and relaxed. Its cell has 96 O and 48 Ti, and one adsorbate on one side, which is 0.86 per nm².", "search": "The learned potential PET-MAD with D3 and another learned potential proposed poses from 240 starts and 48 further moves. DFT took a few steps in 10 trials, and went on to relax 5. The search was for the whole molecule, and didn't look for its reactions, whose products may lie much lower. Starts were put in contact, so a barrier may lie between the gas and a structure here.", "known_errors": "Against 25 measured energies of small molecules on bare MgO, TiO₂ and ZnO, r²SCAN+rVV10 passed our check. It missed them by 0.12 eV on average (20% of their mean), always binding too strongly, and changes between like cases by 0.08 eV (23%). The other methods' errors in the energies were 9% in rev-vdW-DF2, 17% in RPBE-D3, 24% in HSE06-D3 and 19% in ωB97M-V. None of those adsorbates had Si, so this case counts as unchecked. In 76 adsorptions of molecules on silicon and, less often, its oxide and nitride, mostly weak ones, the mean differences from our values corrected to CCSD(T) were 8% (0.05 eV) for r²SCAN+rVV10, 10% for rev-vdW-DF2, 12% for ωB97M-V, 15% for RPBE-D3 and 17% for HSE06-D3. In 70 random cases, two searches that were at least as thorough as this one differed by over 0.05 eV in five (by up to 1.2 eV, or about 50%), and in a sixth only one of them found a minimum with the molecule whole. So a lower structure is missed in a few per cent or more. In 25 cases, 1.3 to 2 times the area moved the energy by 0.02 eV on average (1%), and 0.19 at most. In 27 cases on nine crystalline faces, a slab half as thick again moved it by 0.01 eV on average (1%) and 0.08 at most, but on rutile TiO₂(110) the thickness moved it by up to 0.3 eV (12%).", "adsorption_energy_eV": {"r²SCAN+rVV10": -1.13, "rev-vdW-DF2": -0.92, "RPBE-D3": -0.99, "HSE06-D3": -1.22, "ωB97M-V": -1.2}, "agreement": "The 5 functionals agree on the sign. They span 0.30 eV, or 27% of r²SCAN+rVV10's value.", "log10_of_the_desorption_rate_per_s": {"about": "Only an estimate, which takes the binding energy for the barrier. Its prefactor of 1e16 per second is assumed, and could be off by two or three powers of ten. Each 0.1 eV of error in the energy is about another, and r²SCAN+rVV10 mostly binds too strongly, so the true rate is probably higher, and may lie outside the range. A reaction may come first.", "150 °C": {"r²SCAN+rVV10": 3, "range_over_the_functionals": [1, 5]}, "300 °C": {"r²SCAN+rVV10": 6, "range_over_the_functionals": [5, 8]}}, "in_r²SCAN+rVV10": {"geometry": {"about": "A bond here is a distance within 0.4 Å of the sum of two covalent radii, or 0.3 Å with H.", "binding": "Its O is bonded to 1 Ti of the surface.", "bonds_to_the_surface": {"adsorbate O (which had bonds to 1 C and 1 Si) to surface Ti (which had bonds to 5 O)": {"ang": [2.27], "bond_index_ICOBI": [0.24]}}, "height_of_its_lowest_O_over_the_outermost_O_ang": 1.43, "its_most_changed_bonds_free_and_adsorbed_ang": {"Si–O": [[1.653, 1.712]], "C–O": [[1.413, 1.453]], "Si–C": [[1.868, 1.857], [1.858, 1.868], [1.868, 1.86]]}, "angles_free_and_adsorbed_deg": {"at its bonded O": [[122.8], [111.4]]}, "largest_move_in_the_slab_but_for_H_ang": {"Ti": 0.17}, "shortest_distance_to_its_periodic_images_ang": 5.69}, "parts_of_the_energy_eV": {"straining_the_slab": 0.23, "straining_the_adsorbate": 0.23, "between_its_periodic_images_without_the_slab": 0.0, "joining_the_two_in_those_shapes": -1.59}, "rVV10's_term_within_the_whole_eV": -0.45, "bader_charges_e": {"net_on_the_adsorbate's_atoms": 0.07, "at_its_closest_bonds_before_and_after": {"adsorbate O (which had bonds to 1 C and 1 Si)": [-1.42, -1.38], "surface Ti (which had bonds to 5 O)": [2.29, 2.34]}}, "dipole_of_the_free_adsorbate_debye": 0.98, "shift_of_the_vacuum_level_on_adsorption_eV": -0.95, "other_relaxed_structures": [{"binding": "Its H is near enough to the surface's Ti for a long or partial bond.", "closest_bonds": ["adsorbate H (which had bonds to 1 C) to surface Ti (which had bonds to 5 O), 2.53 Å"], "energy_from_the_same_zero_eV": -0.68}], "structure": {"about": "In Å, from the slab's nearest atom, with z along the outward normal.", "cell_ang": [[11.325, 0.0, 0.0], [0.0, 10.247, 0.0], [0.0, 0.0, 34.0]], "adsorbate": ["Si -1.23 -1.15 3.30", "C -1.12 0.14 4.65", "H -2.00 0.04 5.30", "H -1.14 1.14 4.21", "H -0.24 0.06 5.28", "C -2.97 -1.07 2.65", "H -3.18 -1.80 1.87", "H -3.63 -1.31 3.50", "H -3.22 -0.05 2.35", "C -0.83 -2.86 3.90", "H -0.85 -3.55 3.05", "H -1.58 -3.20 4.62", "H 0.15 -2.93 4.37", "C 1.28 -0.68 2.74", "O -0.04 -0.76 2.14", "H 1.73 0.28 2.47", "H 1.89 -1.51 2.37", "H 1.21 -0.74 3.82"], "nearest_atoms_of_the_slab": ["Ti 0.00 0.00 0.00", "O -3.75 1.62 0.71", "O -1.86 -3.50 0.68", "Ti -3.77 0.00 -0.16", "O 1.92 -0.49 0.01", "O 1.90 -3.49 0.69", "O -1.88 -0.48 -0.01", "O -3.76 -1.95 -0.73", "O 0.03 1.67 0.77", "Ti -1.85 -2.32 -0.77", "O 3.77 1.60 0.71", "O 0.02 -1.94 -0.73", "O -5.63 -3.51 0.71", "Ti 1.90 -2.32 -0.74", "O -5.65 -0.51 0.08", "Ti 3.80 0.00 -0.19", "Ti -5.64 -2.34 -0.71", "O 3.80 -1.95 -0.72", "O 0.02 -5.60 0.06", "Ti -1.86 -5.11 -0.18"]}}, "orbital_levels_from_the_vacuum_eV": {"about": "A thin slab's edges differ from a thick crystal's, and may be those of either face. An empty level within 1.2 eV of the vacuum is left out.", "r²SCAN+rVV10": {"clean_slab_over_the_whole_zone": {"highest_filled": -7.73, "lowest_empty": -4.96}, "free_adsorbate": {"highest_filled": -6.44}, "clean_slab_on_the_mesh": {"highest_filled": -7.85, "lowest_empty": -4.96}, "with_the_adsorbate_on_the_mesh": {"highest_filled": -6.89, "lowest_empty": -4.02, "shares_of_those_on_the_adsorbate": [0.14, 0.0]}}, "HSE06": {"clean_slab_over_the_whole_zone": {"highest_filled": -8.46, "lowest_empty": -4.55}, "free_adsorbate": {"highest_filled": -7.24}, "clean_slab_on_the_mesh": {"highest_filled": -8.58, "lowest_empty": -4.55}, "with_the_adsorbate_on_the_mesh": {"highest_filled": -7.62, "lowest_empty": -3.61, "shares_of_those_on_the_adsorbate": [0.13, 0.0]}}}, "runs_below": "They are those on the slab with its adsorbate, and any that ran out of memory. The references' had like inputs, and are left out with their warnings. The first steps were stopped after six on purpose, which the DFT code can call a failure.", "run_times": ["relaxations with a learned potential, and not DFT (162 atoms): 46 s on one shared H100.", "search for poses with the learned potential PET-MAD-S 1.6.0 and D3 (162 atoms): 1,533 s on 16 vCPUs (AMD EPYC).", "r²SCAN+rVV10 first steps from several poses in the DFT code, 3 runs (162 atoms): 379 to 475 s each on 8 vCPUs (AMD EPYC, Intel Xeon).", "r²SCAN+rVV10 relaxation, 5 runs (162 atoms): 157 to 506 s each on 8 vCPUs (AMD EPYC, Intel Xeon).", "r²SCAN+rVV10 single point, 2 runs (162 atoms): 851 to 980 s each on 8 vCPUs (Intel Xeon).", "run in the DFT code that needed more memory, 2 runs: 839 to 875 s each on 8 vCPUs (Intel Xeon).", "r²SCAN+rVV10 single point (162 atoms): 148 s on 16 vCPUs (AMD EPYC).", "rev-vdW-DF2 and RPBE single points (162 atoms): 64 s on 8 vCPUs (AMD EPYC).", "HSE06 single point (162 atoms): 1,255 s on 8 vCPUs (Intel Xeon).", "ωB97M-V single point (162 atoms): 1,362 s on 16 vCPUs (AMD EPYC)."]}